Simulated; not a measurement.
{"series": "The ions of Zr(vinyl)₄₋ₙClₙ, in the gas", "what_changes": "the number of vinyl ligands that Cl replaces, n", "about": "These values are gathered from the members' own records, and the series may have further members that aren't given here. A pair of members is compared in the methods that have both. The methods disagree on it if two put it in opposite orders, each by more than any stated margin, and it's otherwise too close to tell if one is within that margin. Signs are counted likewise. A percentage is null where the mean size is within the margin. Agreement between methods doesn't show that they're right.", "quantities": [{"quantity": "the vertical ionisation energy, in eV", "methods_and_checks": ["Single points in PySCF, in a triple-zeta basis with diffuse functions (quadruple zeta for CCSD(T)), on ωB97X-D3(BJ) structures, with a shared spin–orbit shift and, unless the value is vertical, zero-point energy. A member may never have been made. The check that follows covers only the members that are marked as within it. On 24 measured vertical ionisation energies of transition metals' compounds (d⁰ and d¹⁰ halides and oxides, metallocenes and two carbonyls), ωB97M-V is off by a mean of 0.22 eV (2.3%), which passes the limit of 5% that was set beforehand, as do its trends."], "members": [{"member": "Zr(vinyl)4", "ωB97M-V": 8.99, "PBE0-D3(BJ)": 8.59, "r²SCAN-D4": 8.25, "B2GP-PLYP-D3(BJ)": 8.78, "CCSD(T)": 9.01}, {"member": "Zr(vinyl)Cl3", "note": "Zr(vinyl)Cl3 has 1 further Zr–C contact at a bonding distance (2.60 Å).", "ωB97M-V": 10.58, "PBE0-D3(BJ)": 10.3, "r²SCAN-D4": 10.05, "B2GP-PLYP-D3(BJ)": 10.5, "CCSD(T)": 10.53}, {"member": "ZrCl4", "note": "It's within the check.", "ωB97M-V": 11.99, "PBE0-D3(BJ)": 11.48, "r²SCAN-D4": 11.17, "B2GP-PLYP-D3(BJ)": 11.8, "CCSD(T)": 12.01}], "agreement": {"margin": 0.05, "all methods": {"on_each_member's_sign": {"agree": 3, "disagree": 0}, "on_each_pair's_order": {"agree": 3, "disagree": 0}}, "PBE0-D3(BJ) against ωB97M-V": {"on_each_member's_sign": {"agree": 3, "disagree": 0}, "on_each_pair's_order": {"agree": 3, "disagree": 0}, "mean_difference": -0.397, "mean_absolute_difference_as_percent_of_the_mean_size": 3.8, "mean_absolute_difference_in_changes_between_members_as_percent_of_their_mean_size": 7.7}, "r²SCAN-D4 against ωB97M-V": {"on_each_member's_sign": {"agree": 3, "disagree": 0}, "on_each_pair's_order": {"agree": 3, "disagree": 0}, "mean_difference": -0.697, "mean_absolute_difference_as_percent_of_the_mean_size": 6.6, "mean_absolute_difference_in_changes_between_members_as_percent_of_their_mean_size": 9.7}, "B2GP-PLYP-D3(BJ) against ωB97M-V": {"on_each_member's_sign": {"agree": 3, "disagree": 0}, "on_each_pair's_order": {"agree": 3, "disagree": 0}, "mean_difference": -0.16, "mean_absolute_difference_as_percent_of_the_mean_size": 1.5, "mean_absolute_difference_in_changes_between_members_as_percent_of_their_mean_size": 4.3}, "CCSD(T) against ωB97M-V": {"on_each_member's_sign": {"agree": 3, "disagree": 0}, "on_each_pair's_order": {"agree": 3, "disagree": 0}, "mean_difference": -0.00333, "mean_absolute_difference_as_percent_of_the_mean_size": 0.3, "mean_absolute_difference_in_changes_between_members_as_percent_of_their_mean_size": 2.3}}}, {"quantity": "the adiabatic ionisation energy, in eV", "methods_and_checks": ["Single points in PySCF, in a triple-zeta basis with diffuse functions (quadruple zeta for CCSD(T)), on ωB97X-D3(BJ) structures, with a shared spin–orbit shift and, unless the value is vertical, zero-point energy. A member may never have been made. Each ion has the lowest form that any start reached. Other isomers weren't searched for, and may lie lower. The check that follows covers only the members that are marked as within it. On 23 measured adiabatic ionisation energies of transition metals' compounds (small oxides, carbonyls, Cp compounds and three monofluorides), ωB97M-V is off by a mean of 0.22 eV (2.9%), which passes the limit of 5% that was set beforehand, as do its trends."], "members": [{"member": "Zr(vinyl)4", "note": "Zr(vinyl)4⁺ has 2 new Zr–H contacts at a bonding distance (2.17, 2.18 Å) and 1 new C–C contact at a bonding distance (1.43 Å). So this value isn't comparable with an intact ion's.", "ωB97M-V": 5.22, "PBE0-D3(BJ)": 4.93, "r²SCAN-D4": 5.01, "B2GP-PLYP-D3(BJ)": 5.21, "CCSD(T)": 5.34}, {"member": "Zr(vinyl)Cl3", "note": "Zr(vinyl)Cl3 has 1 further Zr–C contact at a bonding distance (2.60 Å).", "ωB97M-V": 9.41, "PBE0-D3(BJ)": 9.26, "r²SCAN-D4": 9.17, "B2GP-PLYP-D3(BJ)": 9.37, "CCSD(T)": 9.48}, {"member": "ZrCl4", "ωB97M-V": 11.3, "PBE0-D3(BJ)": 11.11, "r²SCAN-D4": 11.08, "B2GP-PLYP-D3(BJ)": 11.29, "CCSD(T)": 11.4}], "agreement": {"margin": 0.05, "all methods": {"on_each_member's_sign": {"agree": 3, "disagree": 0}, "on_each_pair's_order": {"agree": 3, "disagree": 0}}, "PBE0-D3(BJ) against ωB97M-V": {"on_each_member's_sign": {"agree": 3, "disagree": 0}, "on_each_pair's_order": {"agree": 3, "disagree": 0}, "mean_difference": -0.21, "mean_absolute_difference_as_percent_of_the_mean_size": 2.4, "mean_absolute_difference_in_changes_between_members_as_percent_of_their_mean_size": 2.3}, "r²SCAN-D4 against ωB97M-V": {"on_each_member's_sign": {"agree": 3, "disagree": 0}, "on_each_pair's_order": {"agree": 3, "disagree": 0}, "mean_difference": -0.223, "mean_absolute_difference_as_percent_of_the_mean_size": 2.6, "mean_absolute_difference_in_changes_between_members_as_percent_of_their_mean_size": 0.5}, "B2GP-PLYP-D3(BJ) against ωB97M-V": {"on_each_member's_sign": {"agree": 3, "disagree": 0}, "on_each_pair's_order": {"agree": 3, "disagree": 0}, "mean_difference": -0.02, "mean_absolute_difference_as_percent_of_the_mean_size": 0.2, "mean_absolute_difference_in_changes_between_members_as_percent_of_their_mean_size": 0.5}, "CCSD(T) against ωB97M-V": {"on_each_member's_sign": {"agree": 3, "disagree": 0}, "on_each_pair's_order": {"agree": 3, "disagree": 0}, "mean_difference": 0.0967, "mean_absolute_difference_as_percent_of_the_mean_size": 1.1, "mean_absolute_difference_in_changes_between_members_as_percent_of_their_mean_size": 0.8}}}, {"quantity": "the adiabatic electron affinity, in eV", "methods_and_checks": ["Single points in PySCF, in a triple-zeta basis with diffuse functions (quadruple zeta for CCSD(T)), on ωB97X-D3(BJ) structures, with a shared spin–orbit shift and, unless the value is vertical, zero-point energy. A member may never have been made. Each ion has the lowest form that any start reached. Other isomers weren't searched for, and may lie lower. The check that follows covers only the members that are marked as within it. On 36 measured adiabatic electron affinities of transition metals' compounds (mostly oxides and carbonyls, with only two halides), ωB97M-V is off by a mean of 0.20 eV (9.8%), which passes the limit of 12% that was set beforehand, as do its trends."], "members": [{"member": "Zr(vinyl)4", "ωB97M-V": 0.52, "PBE0-D3(BJ)": 0.75, "r²SCAN-D4": 0.75, "B2GP-PLYP-D3(BJ)": 0.5, "CCSD(T)": 0.56}, {"member": "Zr(vinyl)Cl3", "note": "Zr(vinyl)Cl3 has 1 further Zr–C contact at a bonding distance (2.60 Å).", "ωB97M-V": 1.37, "PBE0-D3(BJ)": 1.36, "r²SCAN-D4": 1.33, "B2GP-PLYP-D3(BJ)": 1.24, "CCSD(T)": 1.31}, {"member": "ZrCl4", "ωB97M-V": 1.69, "PBE0-D3(BJ)": 1.58, "r²SCAN-D4": 1.51, "B2GP-PLYP-D3(BJ)": 1.53, "CCSD(T)": 1.57}], "agreement": {"margin": 0.05, "all methods": {"on_each_member's_sign": {"agree": 3, "disagree": 0}, "on_each_pair's_order": {"agree": 3, "disagree": 0}}, "PBE0-D3(BJ) against ωB97M-V": {"on_each_member's_sign": {"agree": 3, "disagree": 0}, "on_each_pair's_order": {"agree": 3, "disagree": 0}, "mean_difference": 0.0367, "mean_absolute_difference_as_percent_of_the_mean_size": 9.8, "mean_absolute_difference_in_changes_between_members_as_percent_of_their_mean_size": 29.1}, "r²SCAN-D4 against ωB97M-V": {"on_each_member's_sign": {"agree": 3, "disagree": 0}, "on_each_pair's_order": {"agree": 3, "disagree": 0}, "mean_difference": 0.00333, "mean_absolute_difference_as_percent_of_the_mean_size": 12.6, "mean_absolute_difference_in_changes_between_members_as_percent_of_their_mean_size": 35.0}, "B2GP-PLYP-D3(BJ) against ωB97M-V": {"on_each_member's_sign": {"agree": 3, "disagree": 0}, "on_each_pair's_order": {"agree": 3, "disagree": 0}, "mean_difference": -0.103, "mean_absolute_difference_as_percent_of_the_mean_size": 8.7, "mean_absolute_difference_in_changes_between_members_as_percent_of_their_mean_size": 12.0}, "CCSD(T) against ωB97M-V": {"on_each_member's_sign": {"agree": 3, "disagree": 0}, "on_each_pair's_order": {"agree": 3, "disagree": 0}, "mean_difference": -0.0467, "mean_absolute_difference_as_percent_of_the_mean_size": 6.1, "mean_absolute_difference_in_changes_between_members_as_percent_of_their_mean_size": 13.7}}}, {"quantity": "the peak of the total cross section for ionisation by electrons, in Å²", "methods_and_checks": ["The binary-encounter-Bethe (BEB) model, on PySCF's Hartree–Fock orbitals with its threshold moved to DFT's ionisation energy, or on G₀W₀'s levels from ωB97X-D3(BJ). Both have core potentials beyond Ne. On 1 measured peak cross section of a transition metal's compound, BEB on Hartree–Fock's levels is off by 0.30 Å² (2.0%), but that is too few to judge."], "members": [{"member": "Zr(vinyl)4", "BEB on Hartree–Fock's levels": 24.3, "BEB on G₀W₀'s levels": 27.3}, {"member": "Zr(vinyl)Cl3", "note": "Zr(vinyl)Cl3 has 1 further Zr–C contact at a bonding distance (2.60 Å).", "BEB on Hartree–Fock's levels": 17.2, "BEB on G₀W₀'s levels": 19.5}, {"member": "ZrCl4", "BEB on Hartree–Fock's levels": 15.4, "BEB on G₀W₀'s levels": 17.3}], "agreement": {"BEB on G₀W₀'s levels against BEB on Hartree–Fock's levels": {"on_each_member's_sign": {"agree": 3, "disagree": 0}, "on_each_pair's_order": {"agree": 3, "disagree": 0}, "mean_difference": 2.4, "mean_absolute_difference_as_percent_of_the_mean_size": 12.7, "mean_absolute_difference_in_changes_between_members_as_percent_of_their_mean_size": 12.4}}}, {"quantity": "the mean static electronic polarisability, in Å³", "methods_and_checks": ["ωB97M-V without its VV10 term, in PySCF, with all electrons in x2c-TZVPPall and diffuse functions. The polarisability is the electronic part alone, from the dipole in small static fields. The check that follows covers only the members that are marked as within it. On 16 measured polarisabilities (of hydrides, halides, three metallocenes and OsO4), ωB97M-V is off by a mean of 0.31 Å³ (3.6%), which passes the limit of 6% that was set beforehand, as do its trends."], "members": [{"member": "Zr(vinyl)4", "ωB97M-V": 21.1}, {"member": "Zr(vinyl)Cl3", "note": "Zr(vinyl)Cl3 has 1 further Zr–C contact at a bonding distance (2.60 Å).", "ωB97M-V": 15.8}, {"member": "ZrCl4", "ωB97M-V": 14.3}]}]}